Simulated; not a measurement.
{"film": "amorphous ZrO₂", "guest": "Pd", "method": "Plane-wave PAW DFT in our DFT code, at Γ, in fixed periodic cells with one added atom of the guest. Many starts were proposed by a learned potential, and r²SCAN found every structure here, with a cutoff of 330 eV, coarse grids and a held total spin. Energies are single points at those structures, with a free spin and the program's search for lower electronic states, in r²SCAN, r²SCAN+rVV10 and PBEsol at 570 eV, and in HSE06 and DD-PBE0 at 510 eV. (The cutoffs are smooth, and the program's warnings quote their upper ends, 10% higher.) Another method may prefer another site, spin or path than r²SCAN's. DD-PBE0 is PBE0 with 1/ε∞ of exact exchange, here 0.22. A full shell with a wide gap was tested for a magnetic state only in r²SCAN. There is no spin–orbit coupling, and no thermal or zero-point term. A cell's highest filled and lowest empty Kohn–Sham levels are given where they lie at the guest, shifted for its images, which can put them outside the gap.", "cells": "The film is modelled by 6 periodic cells, with no surface, which were chosen from 12 for a low energy and a wide gap. First the learned potential PET-MAD-S 1.6 quenched them from the melt at a median rate of about 70 K/ps, with springs to keep hot anions from pairing. r²SCAN, in an earlier build of our DFT code, then aged each by keeping whichever of over 100 local disturbances lowered it, and r²SCAN+rVV10 relaxed it to zero stress. This record uses 3 of them.", "check_against_measurements": "We found no measured energy of solution or charge level to check these against. Ten ions' bonds in silica, two silicate glasses and As₂Se₃ were a mean of 3.7% from those in X-ray absorption, and mostly too long, which missed our mark of 3%. The measured ions have compensating charges nearby, which these lack, and six are in a glass of another composition.", "known_errors": "Cells scatter by a median 0.14 eV, and in 10 trials another seed's first search moved the stablest energy by a mean of 0.15 eV (each about 6% of a typical one), and at worst by 0.65 eV. In cells four times as large, 9 energies at charge +1 moved by a mean of 0.02 eV (about 1%), 16 at +2 by 0.10 eV (2%), and 10 at higher charges by 0.25 eV (5%), and at worst by 0.53 eV. About a tenth of charged sites have a potential that is centred away from the guest, and can be further off. VASP's r²SCAN, at the same structures, differed from 21 energies of solution by a mean of 0.04 eV (1.5%). A search twice as hard found a site over 0.1 eV lower for 16 of 81 charges, and ended that much higher for 3. Real films have rarer and deeper sites, and other defects, than a few small cells do, and their density may differ.", "film_alone": {"atoms_in_a_cell": {"O": 72, "Zr": 36}, "density_g_per_cm3": 5.51, "r²SCAN_permittivity_at_Γ_as_a_median_of_three_cells": {"static": 21.48, "optical": 4.61}, "gap_at_Γ_eV": {"r²SCAN": 4.1, "r²SCAN+rVV10": 4.09, "PBEsol": 3.59, "HSE06": 5.17, "DD-PBE0": 5.66}}, "definitions": "An energy of solution is that of moving one atom from its own crystal (fcc Pd, relaxed in each semilocal method on a dense mesh), or from the vacuum, to the lowest site found in a cell. Any electrons go to or from the middle of that method's gap. A real contact sets another Fermi level, and each eV higher adds the charge × 1 eV, so a negative energy needn't mean that the metal dissolves. A charge is the whole cell's, and needn't be the guest's oxidation state. Its images are corrected by Kumagai and Oba's scheme. Charges from −1 to +2 were tried. A learned potential relaxed over 100 starts in a cell, in its voids and its bonds, and at each charge r²SCAN relaxed the lowest few and some others. In cell 1 r²SCAN also started from low sites found there for Ru, Cu and Ni. In cell 2 r²SCAN also started from low sites found there for Sn, Na and W. In cell 3 r²SCAN also started from low sites found there for Ti, Sn, Ga and Pt. The guest replaces no atom, so a slow reaction with the film could end lower. A charge has values only if r²SCAN leaves no loose electron, hole or spin in the film in at least half of the cells, though the film's own bonds may take up or give a pair of electrons. A level under 0 or over the gap lies in a band. Two of the film's atoms count as bonded up to 0.33 Å over their covalent radii's sum, unless both are Si, Ge, B or P and they share two or more N, O or C neighbours. A bond is listed as broken or made only if their distance also changes by over 0.5 Å, and a metal's contacts with metals, Si or Ge aren't listed.", "stablest_charge_at_mid-gap": {"r²SCAN": "+2", "r²SCAN+rVV10": "+2", "PBEsol": "+2", "HSE06": "+2", "DD-PBE0": "+2"}, "its_mean_energy_of_solution_eV": {"from_its_crystal": {"r²SCAN": 1.22, "r²SCAN+rVV10": 1.07, "PBEsol": 1.29}, "from_the_free_atom": {"r²SCAN": -2.88, "r²SCAN+rVV10": -3.37, "PBEsol": -3.15, "HSE06": -2.29, "DD-PBE0": -2.29}}, "references'_moments_μB": {"an_atom_of_its_crystal": {"r²SCAN": 0.4, "r²SCAN+rVV10": 0.4, "PBEsol": 0.2}}, "mean_charge_levels_over_the_valence_edge_eV": {"r²SCAN": {"+2/+1": 2.1, "+1/0": 2.27}, "r²SCAN+rVV10": {"+2/+1": 2.09, "+1/0": 2.26}, "PBEsol": {"+2/0": 1.88}, "HSE06": {"+2/+1": 2.77, "+1/0": 3.11}, "DD-PBE0": {"+2/+1": 3.0, "+1/0": 3.3}}, "methods_agree_on": {"the_stablest_charge": true, "the_sign_from_its_crystal": true, "the_sign_from_the_free_atom": true}, "by_charge": {"0": {"mean_from_its_crystal_eV": {"r²SCAN": 1.48, "r²SCAN+rVV10": 1.33, "PBEsol": 1.45}, "mean_from_the_free_atom_eV": {"r²SCAN": -2.61, "r²SCAN+rVV10": -3.11, "PBEsol": -2.99, "HSE06": -1.59, "DD-PBE0": -1.65}, "r²SCAN_lowest_sites": {"cell 1": {"from_its_crystal_eV": 1.95, "film's_bonds_changed": "none", "neighbours_Å": "O 2.05, O 2.18, O 2.61, Zr 2.74", "guest's_Bader_charge_e": 0.08, "cell's_moment_μB": 0, "highest_filled_level": {"over_the_film's_valence_edge_eV": 1.7, "share_on_the_guest": 0.67}, "atoms_within_3.6_Å_of_the_guest_xyz": "O 0.70 0.35 -1.90; O -0.99 0.59 1.84; O 1.78 -0.96 1.64; Zr -0.39 2.52 0.99; O 1.36 1.69 1.80; O 0.39 -2.38 -1.47; Zr -2.05 -1.17 1.61; O -0.50 -2.57 1.30; O -1.65 2.36 -0.73; O -3.08 -0.20 -0.07; Zr -0.32 -1.13 -2.87; O 1.08 2.88 -0.62; Zr 0.74 0.17 3.08; Zr -0.16 2.27 -2.38; O 3.05 0.92 -0.83; Zr 3.20 -0.86 0.21; O -1.52 0.63 -2.95"}, "cell 2": {"from_its_crystal_eV": 1.1, "film's_bonds_changed": "none", "neighbours_Å": "O 2.08, O 2.08", "guest's_Bader_charge_e": 0.09, "cell's_moment_μB": 0, "highest_filled_level": {"over_the_film's_valence_edge_eV": 1.83, "share_on_the_guest": 0.66}, "atoms_within_3.6_Å_of_the_guest_xyz": "O 0.94 0.04 1.86; O -1.17 -0.70 -1.58; O -0.38 2.67 0.23; Zr 0.35 -1.95 1.90; Zr -2.29 -1.68 -0.11; O 2.85 0.21 -0.67; O -2.91 0.40 0.55; O -0.50 -3.08 0.34; Zr -1.94 2.12 1.33; Zr 2.87 0.35 1.39; O -1.62 -1.41 2.43; O 1.16 0.07 -3.12; O 1.40 -2.36 -2.00; O 2.13 -2.51 1.05; Zr -0.94 -0.13 -3.45"}, "cell 3": {"from_its_crystal_eV": 1.4, "film's_bonds_changed": "none", "neighbours_Å": "O 2.06, O 2.10, Zr 2.58", "guest's_Bader_charge_e": 0.09, "cell's_moment_μB": 0, "highest_filled_level": {"over_the_film's_valence_edge_eV": 1.7, "share_on_the_guest": 0.7}, "atoms_within_3.6_Å_of_the_guest_xyz": "O -1.57 0.31 1.30; O 1.93 -0.61 -0.54; Zr 1.98 -0.31 1.63; O -1.18 2.09 -1.37; Zr -2.40 -1.50 0.53; O 1.56 1.68 -1.76; O -0.28 2.72 1.11; O -0.77 -2.81 0.52; Zr -2.52 1.78 0.06; O 0.62 0.67 3.11; O -0.68 -0.60 -3.16; Zr -0.10 1.38 -3.03; O -3.33 0.03 -0.59; O 2.72 1.62 1.28; O 1.01 -2.10 2.66; O -2.31 -2.25 -1.46; O 0.90 -3.05 -1.65"}}}, "+1": {"mean_from_its_crystal_eV": {"r²SCAN": 1.26, "r²SCAN+rVV10": 1.12, "PBEsol": 1.48}, "mean_from_the_free_atom_eV": {"r²SCAN": -2.83, "r²SCAN+rVV10": -3.32, "PBEsol": -2.96, "HSE06": -2.11, "DD-PBE0": -2.12}, "r²SCAN_lowest_sites": {"cell 1": {"from_its_crystal_eV": 1.43, "charge_correction_in_that_eV": 0.05, "film's_bonds_changed": "none", "neighbours_Å": "O 2.13, O 2.16, O 2.34, O 2.45, O 2.52, O 2.64", "guest's_Bader_charge_e": 0.57, "cell's_moment_μB": 1.0, "guest's_Hirshfeld_moment_μB": 0.72, "highest_filled_level": {"over_the_film's_valence_edge_eV": 1.28, "share_on_the_guest": 0.53}, "lowest_empty_level": {"over_the_film's_valence_edge_eV": 2.85, "share_on_the_guest": 0.64}, "atoms_within_3.6_Å_of_the_guest_xyz": "O 1.24 -1.54 0.79; O -1.04 1.59 -1.04; O 1.82 0.99 1.09; O -1.71 -1.73 -0.25; O -1.94 0.55 1.51; O -0.45 -0.41 -2.57; Zr 2.73 -0.45 -0.22; O 2.13 1.34 -1.52; Zr 1.73 -0.48 2.66; Zr 0.60 2.91 -1.38; Zr -0.18 -3.28 0.08; Zr -2.22 2.40 0.49; Zr -2.63 -1.41 1.67; O 2.50 -1.14 -2.10; Zr -2.44 0.34 -2.46; O 0.51 -2.93 -1.87; Zr 1.44 0.32 -3.27"}, "cell 2": {"from_its_crystal_eV": 1.21, "charge_correction_in_that_eV": 0.06, "film's_bonds_changed": "none", "neighbours_Å": "O 2.09, O 2.11, O 2.29", "guest's_Bader_charge_e": 0.55, "cell's_moment_μB": 1.0, "guest's_Hirshfeld_moment_μB": 0.73, "highest_filled_level": {"over_the_film's_valence_edge_eV": 0.87, "share_on_the_guest": 0.69}, "lowest_empty_level": {"over_the_film's_valence_edge_eV": 2.2, "share_on_the_guest": 0.66}, "atoms_within_3.6_Å_of_the_guest_xyz": "O -1.24 -0.87 -1.45; O 0.91 -0.15 1.90; O -0.50 2.21 0.31; O 2.76 0.00 -0.54; Zr 0.30 -2.12 2.07; O -2.96 0.21 0.68; Zr -2.41 -1.88 0.00; O 1.07 -0.14 -2.97; O -0.58 -3.11 0.45; Zr -2.08 1.93 1.53; Zr 2.86 0.14 1.52; O -1.61 -1.45 2.52; O 1.57 2.45 -1.75; O 1.32 -2.58 -1.86; Zr -1.03 -0.31 -3.33; O 2.05 -2.68 1.15"}, "cell 3": {"from_its_crystal_eV": 1.15, "charge_correction_in_that_eV": 0.05, "film's_bonds_changed": "none", "neighbours_Å": "O 2.12, O 2.16, O 2.28, O 2.39", "guest's_Bader_charge_e": 0.55, "cell's_moment_μB": 1.0, "guest's_Hirshfeld_moment_μB": 0.73, "highest_filled_level": {"over_the_film's_valence_edge_eV": 1.19, "share_on_the_guest": 0.54}, "lowest_empty_level": {"over_the_film's_valence_edge_eV": 2.85, "share_on_the_guest": 0.65}, "atoms_within_3.6_Å_of_the_guest_xyz": "O -0.13 0.71 1.99; O -0.03 -0.76 -2.02; O -1.22 1.93 -0.12; O 0.17 -2.37 0.28; Zr -1.42 -2.11 -1.25; O 1.50 2.63 -0.21; O -2.83 -0.45 -1.02; O 2.95 0.53 0.94; Zr -0.11 2.77 -1.63; Zr 1.57 1.94 2.03; Zr -1.89 1.95 1.99; O -2.37 -2.35 0.56; O 3.00 -1.76 -0.68; Zr 3.14 1.47 -0.96; O 1.48 1.78 -2.75"}}}, "+2": {"mean_from_its_crystal_eV": {"r²SCAN": 1.22, "r²SCAN+rVV10": 1.07, "PBEsol": 1.29}, "mean_from_the_free_atom_eV": {"r²SCAN": -2.88, "r²SCAN+rVV10": -3.37, "PBEsol": -3.15, "HSE06": -2.29, "DD-PBE0": -2.29}, "r²SCAN_lowest_sites": {"cell 1": {"from_its_crystal_eV": 1.59, "charge_correction_in_that_eV": 0.25, "film's_bonds_changed": {"broken": {"Zr–O": 7}, "made": {"Zr–O": 5}}, "neighbours_Å": "O 1.97, O 2.00, O 2.01, O 2.12", "guest's_Bader_charge_e": 0.85, "cell's_moment_μB": 0, "highest_filled_level": {"over_the_film's_valence_edge_eV": 0.31, "share_on_the_guest": 0.59}, "lowest_empty_level": {"over_the_film's_valence_edge_eV": 2.87, "share_on_the_guest": 0.48}, "atoms_within_3.6_Å_of_the_guest_xyz": "O 1.90 -0.20 -0.48; O 0.65 0.62 1.79; O -0.33 0.03 -1.98; O -1.98 -0.27 0.71; Zr -1.32 0.72 2.63; O 0.00 -2.93 -0.95; O -1.77 2.26 1.15; Zr 2.57 1.74 0.42; Zr 1.91 0.34 -2.51; Zr -0.56 -1.94 -2.50; O -1.00 2.66 -1.55; O 1.22 -2.22 2.10; O 1.91 2.19 -1.54; Zr -3.18 1.17 -0.14; Zr 1.51 -3.11 0.29; O -2.54 -1.71 -1.90"}, "cell 2": {"from_its_crystal_eV": 1.23, "charge_correction_in_that_eV": 0.24, "film's_bonds_changed": {"made": {"Zr–O": 1}}, "neighbours_Å": "O 2.02, O 2.03, O 2.07, O 2.11", "guest's_Bader_charge_e": 0.9, "cell's_moment_μB": 0, "highest_filled_level": {"over_the_film's_valence_edge_eV": 0.54, "share_on_the_guest": 0.71}, "lowest_empty_level": {"over_the_film's_valence_edge_eV": 2.69, "share_on_the_guest": 0.5}, "atoms_within_3.6_Å_of_the_guest_xyz": "O 0.30 0.05 -2.00; O 2.01 0.22 0.12; O -1.88 -0.63 -0.61; O 0.10 -0.05 2.10; O 0.71 -2.45 -1.30; Zr 2.19 -1.06 -1.66; O 0.86 2.66 -1.12; O -1.25 2.58 1.00; Zr 2.12 0.35 2.21; Zr -1.79 -0.18 -2.60; Zr -0.43 -1.98 2.66; O -1.29 -2.96 1.06; O 1.33 -2.58 1.78"}, "cell 3": {"from_its_crystal_eV": 0.83, "charge_correction_in_that_eV": -0.02, "film's_bonds_changed": {"broken": {"Zr–O": 19}, "made": {"Zr–O": 19}}, "neighbours_Å": "O 1.95, O 2.01, O 2.04, O 2.06", "guest's_Bader_charge_e": 0.92, "cell's_moment_μB": 0, "highest_filled_level": {"over_the_film's_valence_edge_eV": 0.52, "share_on_the_guest": 0.6}, "lowest_empty_level": {"over_the_film's_valence_edge_eV": 2.79, "share_on_the_guest": 0.48}, "atoms_within_3.6_Å_of_the_guest_xyz": "O 0.86 -1.71 -0.35; O 0.35 -0.23 1.97; O -0.68 -0.19 -1.91; O -0.31 2.01 -0.30; Zr -2.05 1.45 -1.53; O 1.80 1.01 -2.24; O -2.53 0.28 1.77; Zr 1.76 2.51 -0.71; Zr 0.03 -2.40 -2.05; O 2.60 1.56 0.97; O -1.27 -2.58 1.44; Zr -0.93 0.83 3.28; Zr 2.33 0.36 2.62"}}}}, "charges_with_no_value": {"−1": "In r²SCAN an electron lies in the film, away from the guest, in most or all of the cells."}, "run_times": ["the guest's starting places, by geometry alone, 3 runs: 5 s each on 4 vCPUs (AMD EPYC 9755).", "relaxations with a learned potential, and not DFT, 24 runs (109 atoms): 3 to 18 s each on one shared H100.", "relaxations at each charge, in r²SCAN at the searches' cutoff, in our DFT code, 3 runs (109 atoms): 109 to 118 s each on one H100.", "relaxations at each charge, in r²SCAN at the searches' cutoff, in our DFT code, 12 runs (109 atoms): 620 to 1,909 s each on 4 vCPUs (AMD EPYC 9755).", "relaxations of the film with the guest taken out, in r²SCAN at the searches' cutoff, in our DFT code, 6 runs (108 atoms): 115 to 669 s each on 4 vCPUs (AMD EPYC 9755).", "single points in r²SCAN, with the search for lower states, in our DFT code, 4 runs (108 atoms): 85 to 222 s each on 8 vCPUs (AMD EPYC 9755).", "single points in r²SCAN, then r²SCAN+rVV10, then PBEsol, with the search for lower states, in our DFT code, 15 runs (108 to 109 atoms): 92 to 690 s each on 8 vCPUs (AMD EPYC, AMD EPYC 9755).", "single points in HSE06, then DD-PBE0, with the search for lower states, in our DFT code, 3 runs (108 atoms): 14 to 18 s each on one H200.", "single points in HSE06, then DD-PBE0, with the search for lower states, in our DFT code, 12 runs (109 atoms): 26 to 47 s each on one H100.", "the free atom in r²SCAN, in our DFT code (1 atoms): 465 s on 8 vCPUs (AMD EPYC).", "the free atom in r²SCAN+rVV10, in our DFT code (1 atoms): 400 s on 8 vCPUs (AMD EPYC).", "the free atom in PBEsol, in our DFT code (1 atoms): 123 s on 8 vCPUs (AMD EPYC).", "the free atom in HSE06, in our DFT code (1 atoms): 120 s on 8 vCPUs (AMD EPYC).", "the free atom in DD-PBE0, in our DFT code (1 atoms): 105 s on 8 vCPUs (AMD EPYC 9755).", "the guest's own crystal, relaxed in r²SCAN, in our DFT code (1 atoms): 10 s on 8 vCPUs (AMD EPYC).", "the guest's own crystal, relaxed in r²SCAN+rVV10, in our DFT code (1 atoms): 13 s on 8 vCPUs (AMD EPYC).", "the guest's own crystal, relaxed in PBEsol, in our DFT code (1 atoms): 11 s on 8 vCPUs (AMD EPYC)."]}